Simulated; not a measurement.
{"formula": "LiReBr6", "space_group": "C2/m", "property": "plasma frequency and Fermi velocity", "method": {"name": "r²SCAN+rVV10", "program": "The DFT code and BoltzTraP2 26.3.1", "known_error": "In our tests on 28 metals, its plasma frequencies missed the measured ones by 13% in the median and were mostly too high, most of all in the magnets Fe and FeSn, at 1.7 and 2.6 times the measured."}, "notes": ["BoltzTraP2 interpolated the bands from 16214 irreducible k-points. The sums over the Fermi surface are at 300 K, without spin–orbit coupling. The plasma frequency is Drude's, unscreened. All electrons are taken to have one mean free path λ, which isn't calculated. Correlations that make electrons heavier are left out.", "These are the figures of the magnetic order that is given, and can change much with that order.", "The remaining notes are on the crystal's structure and ground state.", "Without a U, r²SCAN+rVV10 can turn an insulating oxide or halide with moments into a metal.", "The magnetic orders were compared without spin–orbit coupling, which is strong on Re, and can change which is lowest.", "r²SCAN+rVV10 can give a metal moments that are too large, or that the real one lacks, and can choose the wrong order."], "values": {"plasma_frequency_eV": 1.18, "rms_fermi_velocity_1e5_m_per_s": 1.82, "resistivity_times_mean_free_path_1e-16_ohm_m2": 71.7, "lowest_plasma_frequency_eV": 0.58, "highest_plasma_frequency_eV": 1.71, "resistivity_times_mean_free_path_along_best_axis_1e-16_ohm_m2": 36.5, "resistivity_times_mean_free_path_along_worst_axis_1e-16_ohm_m2": 190, "spin_polarisation_of_current_percent": 100}, "structure": {"cell": {"a": 6.544, "b": 11.112, "c": 6.406, "beta": 111.47}, "sites": [["Li", "2a", 0, 0, 0], ["Re", "2d", 0, 0.5, 0.5], ["Br", "4i", 0.272, 0, 0.73], ["Br", "8j", 0.237, 0.3406, 0.7446]], "relaxed_in": "r²SCAN+rVV10", "starting_structure": "a calculated one from the Alexandria database"}, "ground_state": {"method": "r²SCAN+rVV10", "program": "dft", "energy_above_hull_meV_per_atom": 39, "magnetic_order": "ferromagnetic"}, "notes_on_the_results": {"notes": ["The plasma frequency is 1.71 eV at 14° from c, 0.93 at 14° from the normal to the bc plane and 0.58 along b, with a root mean square of 1.18.", "The resistivity times λ is 36.5 × 10⁻¹⁶ Ω m² at 13° from c, 109 at 13° from the normal to the bc plane and 190 along b, with a harmonic mean of 71.7.", "The mean plasma frequency is 1.18 eV for the majority spin and 0.00 eV for the minority spin, which add in squares. In these sums the two spins have 0.43 and 0.00 states per eV and atom. With one relaxation time, the current's spin polarisation is 100%, in favour of the majority spin.", "The remaining notes are on the crystal's structure and ground state.", "Spin–orbit coupling takes the ground state's density of states at the Fermi level from 0.45 to 0.32 per eV per atom."]}, "run_times": {"this_property": ["r²SCAN+rVV10 single point with band energies, 34 runs (8 atoms, 8×8×8 k-mesh, spin-polarised): from 23 s (bands at 282 k-points) to 87 s (bands at 947 k-points) on 16 vCPUs (Intel Xeon), summing to 26 min.", "BoltzTraP2, band interpolation and Boltzmann transport, 4 runs (8 atoms, 3 bands): from 2 s (116 irreducible k-points) to 16 s (2,112 irreducible k-points) on 4 vCPUs (Intel Xeon), summing to 24 s.", "BoltzTraP2, band interpolation and Boltzmann transport, 2 runs (8 atoms, 3 bands): 78 s (5,682 irreducible k-points) and 16 min (16,214 irreducible k-points) on 32 vCPUs.", "Together these used 16 vCPU-hours."]}}